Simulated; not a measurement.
{"what": "the Si 2p and N 1s XPS lines at a defect", "defect": "a dangling bond on Si, backed by three N", "place": "5.1 Å into the amorphous Si₃N₄ from interface 2, the N face, (000-1), of GaN under Si₃N₄", "stack": "Si₃N₄ on the polar faces of GaN", "series": ["XPS lines: the dangling bonds of one stack, in a stack of Si₃N₄ on the polar faces of GaN", "XPS lines: the dangling bond left at site 166 in a stack of Si₃N₄ on the polar faces of Al₀.₂₅Ga₀.₇₅N, and in stacks of the same bonding, by the channel's share of Al"], "model": "The clean cell has 292 atoms and is 11.5 × 11.5 Å in the plane. It repeats 12 Å of GaN and 11 Å of amorphous Si₃N₄, with no vacuum. In the plane the GaN has r²SCAN's lattice constant (a = 3.184 Å). The film is one small network of about 3.0 g/cm³, which stands in for the glass. 10% of its atoms are H, which its band edges and permittivity leave out. Interface 1 has 13 Ga–N bonds to the film. Interface 2 has seven N–Si bonds to the film, with three threefold N atoms left unbonded to it. Both faces' bonding was chosen by counting electrons, to fill every bond and to offset the crystal's polarisation. In r²SCAN the highest filled level, which lies mostly on N in the film, is 0.4 eV over the channel's valence edge. The cell has one twofold N atom, five fourfold N atoms and one fivefold Si atom. The cell is one of 48 networks that were annealed by switching bonds under a model of springs, with 21 H atoms on chosen sorts of site. The learned potential PET-MAD relaxed the lowest, and r²SCAN chose among eight for a low energy, a clean gap, a small field in the channel and a usual density. The cell was aged until 47 anneals and pushes with PET-MAD proposed nothing that r²SCAN put 0.01 eV lower. r²SCAN then relaxed its atoms and its period. A real interface has many local structures, and this is only one.", "method": "XPS binding energies by ΔSCF in VASP 6.6.1, with plane waves to 420 eV and PAW potentials, in the screened hybrid HSE06, the meta-GGA r²SCAN and the GGA PBEsol, each self-consistent. A binding energy is the total energy with one core electron taken from one atom, less the ground state's, with the atoms held. The valence electrons relax about the hole. The hole is spherical and has no spin, and the other core electrons are frozen, so there are no multiplets, spin–orbit splittings, satellites or widths. The structures were relaxed beforehand in our DFT code's HSE06. The runs have the one k-point (¼, ¼, ¼). The electron leaves the cell, and the hole's periodic images are removed by this study's own solution of Komsa and Pasquarello's model, with the layers' calculated optical permittivities. That leaves a lone hole at its nearest interface, with the thick layer on each side going on for ever, and with any layer of under 8.5 Å between them as it is. No layer has free carriers. The defect has the lowest form that a search found near its site, from starts that were built by rule or proposed by learned potentials. It's named as it was built, and its bonds show what it became. Only a few of the added and near atoms have a hole. Most near ones were picked for a bond to an added atom or for the largest change of their potential in our DFT code, so they aren't typical. Each charge has the spin that a search for lower electronic states found in our DFT code, and keeps it with the hole. Of the charges that stayed at the defect, those given are up to three that HSE06 has lowest as the Fermi level crosses the gap of GaN, with the one at its top, and the neutral one of a bare O vacancy. None under −4 was tried, and those over +4 only for some impurities and added protons. The defect's own images are removed by that model too, with static permittivities, and its cell is lined up with the clean stack at the far atoms. The PAW files are Ga_d, H, N and Si_GW. VASP's warning from BRMIX comes once, as a charged cell's run starts from neutral atoms' densities, and is harmless there. Where mixing didn't settle, a run went on by direct minimisation, and any error from FEXCP is that first try's.", "known_errors": "Against measurements, this study's HSE06 values (r²SCAN's at metals) were off on average by 0.32 eV (28.4%) in 55 shifts of atoms at interfaces or defects (with the right sign in 50 of the 51 of 0.3 eV or more), 0.33 eV (12.1%) in 16 shifts between layers (with the right sign in 16 of the 16 of 0.3 eV or more) and 0.42 eV (42% of a typical shift of 1 eV) in 38 lines counted from another element's or from a metal's Fermi level. Our marks are 25% with nine right signs in ten for each of the first two groups, and 0.5 eV for the third. By those, the first misses. Without GeO₂'s values, whose miss led us to change Ge's PAW file, the first group was 0.29 eV (26.6%) off, and the first misses. 49 more measured values have no calculated one. A measured peak's assignment to a bonding is itself often inferred, and some were measured on another shell, as Ga's and Ge's 3d. Of the shifts in the first two groups, Si's 36 were 0.20 eV (10.8%) off. As a test of the frozen core, HSE06's shifts between gas molecules were set against all-electron ΔSCF in PySCF: Si 2p was, on average over 5 shifts, 0.26 eV (12%) too large; N 1s was, on average over 5 shifts, 0.07 eV (2%) off. In r²SCAN, a cell of twice the area moved six shifts in three clean stacks by up to 0.04 eV (4% of a shift of 1 eV), and a 4 × 4 mesh of k-points by up to 0.01. A shift between two layers includes this model's interface dipole. Its error can only be judged from the band offsets, which have the functional's own error too. In our DFT code's HSE06 its barrier for holes from amorphous Si₃N₄ into GaN, at its (0001) face, is 0.10 eV (23%) over the median of 4 laboratories' measurements, which span 1.6 eV. In our DFT code's HSE06 its barrier for holes from GaN into amorphous Si₃N₄, at its (000-1) face, is 0.51 eV (11% of the latter layer's calculated gap) under the median of 2 laboratories' measurements. Over this study's defects the size checks average 0.02, 0.03 and 0.07 eV at charges 0, ±1 and ±2 (about 9, 3 and 6% of the initial-state changes), though far-reaching forms have none. At ±3 and ±4, where few have one, the correction for the defect's images averages 0.4 eV (25%). No higher charge has one, so those are the least sure. ", "notes": ["An unpaired electron splits the lines of the atoms that it lies on, and the values are of the mean.", "No value is given where a run didn't converge or gave no result. That is so in HSE06 for Si165 in charge +1.", "No value is given where the hole pulls an empty level under the filled ones, and draws electrons into it, which sudden photoemission need not do. That is so in r²SCAN and PBEsol for Si165 in charge +1 and Si165 in charge 0.", "No value is given where it wasn't run, as r²SCAN's hole had drawn electrons into an empty level. That is so in HSE06 for Si165 in charge 0."], "conventions": "A shift is positive where the binding energy is higher, and counts from a layer's mean line in the clean stack: Si 2p from that of the amorphous Si₃N₄ and N 1s from that of the GaN. A mean line is that of the layer's regular inner atoms, with their mean initial state and the mean screening of up to three of them. A shift's initial-state part is that of the core's Kohn–Sham level in the ground state, and its final-state part is the rest, which comes from how the hole is screened. Each binding energy is calculated as a difference from the same line in a gas, and put on an absolute scale by the measured Si 2p at 107.3 eV in SiH₄ (as given in Ozaki, arXiv:1607.05544, 2016) and N 1s at 405.56 eV in NH₃ (as given in Huang, J. Chem. Theory Comput., 20, 7990, 2024). A shift uses no measured value. The valence edge of GaN is its bulk's, at the layer's middle in the clean stack, in each functional's own bands, and a crystal's includes spin–orbit coupling. Its distance from this cell's last filled level is our DFT code's, with r²SCAN's for PBEsol. A measurement from the Fermi level is higher by that level's height over the edge. An IAO charge is an atom's charge in our DFT code's intrinsic atomic orbitals, in HSE06, without the hole. Atoms keep their numbers in the clean stack. A depth counts from the plane that divides two layers, which an interface's own atoms can lie on either side of. Interface 1 is the Ga face, (0001), of GaN under Si₃N₄. Interface 2 is the N face, (000-1), of GaN under Si₃N₄. Added atoms follow the last. A change is an atom's binding energy with the defect, less its own in the clean stack. Places in Å count from the defect's centre, with z across the layers. A size check is what a cell of twice the area, relaxed again, would add to a line's initial-state part, going by the potential at that atom in our DFT code's HSE06. The values don't include it.", "mean_lines_of_the_clean_stack": [{"line": "N 1s", "layer": "GaN", "inner_atoms": 45, "of_which_a_hole_counts_in_the_mean": 1, "shift_eV": "the zero", "N 1s binding energy from the valence edge of GaN, eV": {"HSE06": 395.25, "r²SCAN": 395.7, "PBEsol": 396.15}, "standard_deviation_of_their_initial_state_shifts_in_PBEsol_eV": 0.08, "slope_of_the_layer's_initial_state_shifts_along_z_in_PBEsol_eV_per_nm": -0.04, "part of the line that is screening by the other layers, in the continuum model, eV": 0.02}, {"line": "Si 2p", "layer": "amorphous Si₃N₄", "inner_atoms": 28, "of_which_a_hole_counts_in_the_mean": 3, "shift_eV": "the zero", "Si 2p binding energy from the valence edge of GaN, eV": {"HSE06": 100.07, "r²SCAN": 100.55, "PBEsol": 100.65}, "standard_deviation_of_their_initial_state_shifts_in_PBEsol_eV": 0.45, "slope_of_the_layer's_initial_state_shifts_along_z_in_PBEsol_eV_per_nm": 0.22, "part of the line that is screening by the other layers, in the continuum model, eV": -0.03}, {"line": "N 1s", "layer": "amorphous Si₃N₄", "inner_atoms": 38, "of_which_a_hole_counts_in_the_mean": 3, "shift_eV": {"HSE06": 0.13, "r²SCAN": 0.16, "PBEsol": 0.1}, "N 1s binding energy from the valence edge of GaN, eV": {"HSE06": 395.39, "r²SCAN": 395.87, "PBEsol": 396.26}, "standard_deviation_of_their_initial_state_shifts_in_PBEsol_eV": 0.32, "slope_of_the_layer's_initial_state_shifts_along_z_in_PBEsol_eV_per_nm": 0.22, "part of the line that is screening by the other layers, in the continuum model, eV": -0.03}], "the_same_atoms_in_the_clean_stack": [{"atom": "Si165", "place": "5.1 Å into the amorphous Si₃N₄ from interface 2", "bonds_angstrom": {"H166": 1.472, "N287": 1.69, "N257": 1.71, "N252": 1.744}, "iao_charge": 1.24, "Si 2p shift, eV": {"HSE06": -0.7, "r²SCAN": -0.69, "PBEsol": -0.66}, "parts_of_PBEsol's_shift_eV": {"initial_state": -0.72, "final_state": 0.06}}, {"atom": "N252", "place": "3.7 Å into the amorphous Si₃N₄ from interface 2", "bonds_angstrom": {"Si212": 1.695, "Si165": 1.744, "Si230": 1.782}, "bond_angles_degrees": [105, 113, 123], "iao_charge": -1.12, "N 1s shift, eV": {"HSE06": 0.01, "r²SCAN": 0.04, "PBEsol": -0.02}, "parts_of_PBEsol's_shift_eV": {"initial_state": -0.84, "final_state": 0.82}}], "with_the_defect": [{"charge": "+1", "net_spin_moment_mu_B": 0, "Fermi levels at which our DFT code's HSE06 has it lowest of the charges that stayed at the defect, in eV over the valence edge of GaN where that layer comes nearest, in a gap of 3.21 eV": [0.0, 1.59], "place": "4.9 Å into the amorphous Si₃N₄ from interface 2", "atoms_with_a_hole": [{"atom": "Si165", "which": "0.0 Å from the defect's centre", "place": "4.9 Å into the amorphous Si₃N₄ from interface 2", "bonds_angstrom": {"N287": 1.634, "N257": 1.644, "N252": 1.661}, "bond_angles_degrees": [105, 115, 132], "iao_charge": 1.49, "size_check_eV": -0.01}, {"atom": "N252", "which": "1.7 Å from the defect's centre", "place": "3.6 Å into the amorphous Si₃N₄ from interface 2", "bonds_angstrom": {"Si165": 1.661, "Si212": 1.708, "Si230": 1.85}, "bond_angles_degrees": [109, 112, 115], "iao_charge": -1.08, "N 1s shift, eV": {"HSE06": 1.22, "r²SCAN": 1.18, "PBEsol": 1.02}, "parts_of_PBEsol's_shift_eV": {"initial_state": 0.32, "final_state": 0.7}, "change_eV": {"HSE06": 1.22, "r²SCAN": 1.14, "PBEsol": 1.04}, "parts_of_PBEsol's_change_eV": {"initial_state": 1.16, "final_state": -0.12}, "size_check_eV": -0.01}], "near_atoms_angstrom": {"Si165": [0.0, 0.0, 0.0], "N287": [1.23, 0.4, -1.0], "N257": [0.18, -1.61, 0.29], "N252": [-0.74, 0.84, 1.23], "Si233": [2.47, 0.49, 0.31], "Si189": [-1.1, -2.01, 1.38], "N260": [1.68, 1.72, 1.22], "Si212": [-1.72, 2.11, 0.64], "Si230": [0.54, 1.36, 2.46], "Si210": [1.96, -2.17, -0.04], "H170": [0.88, -0.92, -2.72], "N247": [-1.09, 2.69, -0.92], "N279": [2.77, -1.06, 0.99], "Si225": [1.64, 1.56, -2.2], "N273": [-2.75, -1.14, 1.09], "N246": [1.36, -0.01, 3.28], "N248": [-0.82, -1.74, 3.1]}, "PBEsol's initial-state changes of the near atoms' lines, with no hole, eV": {"Si165 2p": 1.68, "N287 1s": 1.08, "N257 1s": 1.2, "N252 1s": 1.16, "Si233 2p": 0.8, "Si189 2p": 0.53, "N260 1s": 0.76, "Si212 2p": 0.55, "Si230 2p": 0.74, "Si210 2p": 0.66, "N247 1s": 0.57, "N279 1s": 0.56, "Si225 2p": 0.55, "N273 1s": 0.43, "N246 1s": 0.53, "N248 1s": 0.4}}, {"charge": "0", "net_spin_moment_mu_B": 1, "hirshfeld_spins_in_dft's_HSE06": {"Si165": 0.57}, "Fermi levels at which our DFT code's HSE06 has it lowest of the charges that stayed at the defect, in eV over the valence edge of GaN where that layer comes nearest, in a gap of 3.21 eV": [1.6, 2.91], "place": "5.1 Å into the amorphous Si₃N₄ from interface 2", "atoms_with_a_hole": [{"atom": "Si165", "which": "0.0 Å from the defect's centre", "place": "5.1 Å into the amorphous Si₃N₄ from interface 2", "bonds_angstrom": {"N287": 1.698, "N257": 1.716, "N252": 1.752}, "bond_angles_degrees": [98, 104, 116], "iao_charge": 1.09, "size_check_eV": 0.0}, {"atom": "N252", "which": "1.8 Å from the defect's centre", "place": "3.7 Å into the amorphous Si₃N₄ from interface 2", "bonds_angstrom": {"Si212": 1.697, "Si165": 1.752, "Si230": 1.78}, "bond_angles_degrees": [103, 114, 124], "iao_charge": -1.11, "N 1s shift, eV": {"HSE06": -0.05, "r²SCAN": -0.03, "PBEsol": -0.08}, "parts_of_PBEsol's_shift_eV": {"initial_state": -0.78, "final_state": 0.7}, "change_eV": {"HSE06": -0.05, "r²SCAN": -0.07, "PBEsol": -0.06}, "parts_of_PBEsol's_change_eV": {"initial_state": 0.06, "final_state": -0.12}, "size_check_eV": 0.0}], "near_atoms_angstrom": {"Si165": [0.0, 0.0, 0.0], "N287": [1.48, 0.42, -0.72], "N257": [0.43, -1.57, 0.53], "N252": [-0.41, 0.85, 1.47], "Si189": [-0.81, -1.96, 1.63], "Si212": [-1.41, 2.1, 0.91], "Si233": [2.65, 0.5, 0.57], "H170": [1.13, -0.91, -2.45], "N247": [-0.83, 2.75, -0.65], "Si210": [2.15, -2.12, 0.24], "N273": [-2.49, -1.11, 1.37], "N260": [1.98, 1.76, 1.51], "Si230": [0.79, 1.37, 2.68], "Si225": [1.89, 1.57, -1.91], "N279": [3.01, -1.04, 1.27], "N262": [0.56, 1.84, -2.95], "Si202": [-0.88, 2.57, -2.37]}, "PBEsol's initial-state changes of the near atoms' lines, with no hole, eV": {"Si165 2p": 0.23, "N287 1s": 0.09, "N257 1s": 0.14, "N252 1s": 0.06, "Si189 2p": 0.02, "Si212 2p": 0.0, "Si233 2p": 0.02, "N247 1s": 0.02, "Si210 2p": 0.03, "N273 1s": 0.02, "N260 1s": 0.01, "Si230 2p": -0.02, "Si225 2p": 0.0, "N279 1s": 0.03, "N262 1s": -0.01, "Si202 2p": -0.01}}, {"charge": "−1", "net_spin_moment_mu_B": 0, "Fermi levels at which our DFT code's HSE06 has it lowest of the charges that stayed at the defect, in eV over the valence edge of GaN where that layer comes nearest, in a gap of 3.21 eV": [2.92, 3.21], "place": "5.2 Å into the amorphous Si₃N₄ from interface 2", "atoms_with_a_hole": [{"atom": "Si165", "which": "0.0 Å from the defect's centre", "place": "5.2 Å into the amorphous Si₃N₄ from interface 2", "bonds_angstrom": {"N287": 1.768, "N257": 1.795, "N252": 1.855}, "bond_angles_degrees": [91, 97, 108], "iao_charge": 0.68, "Si 2p shift, eV": {"HSE06": -2.55, "r²SCAN": -2.54, "PBEsol": -2.28}, "parts_of_PBEsol's_shift_eV": {"initial_state": -1.96, "final_state": -0.32}, "change_eV": {"HSE06": -1.85, "r²SCAN": -1.85, "PBEsol": -1.62}, "parts_of_PBEsol's_change_eV": {"initial_state": -1.24, "final_state": -0.38}, "size_check_eV": 0.02}, {"atom": "N252", "which": "1.9 Å from the defect's centre", "place": "3.6 Å into the amorphous Si₃N₄ from interface 2", "bonds_angstrom": {"Si212": 1.697, "Si230": 1.725, "Si165": 1.855}, "bond_angles_degrees": [89, 117, 131], "iao_charge": -1.12, "N 1s shift, eV": {"HSE06": -1.37, "r²SCAN": -1.31, "PBEsol": -1.27}, "parts_of_PBEsol's_shift_eV": {"initial_state": -1.88, "final_state": 0.61}, "change_eV": {"HSE06": -1.37, "r²SCAN": -1.35, "PBEsol": -1.25}, "parts_of_PBEsol's_change_eV": {"initial_state": -1.04, "final_state": -0.21}, "size_check_eV": 0.01}], "near_atoms_angstrom": {"Si165": [0.0, 0.0, 0.0], "N287": [1.61, 0.39, -0.6], "N257": [0.57, -1.59, 0.59], "N252": [-0.2, 0.81, 1.66], "Si212": [-1.19, 1.98, 0.95], "Si189": [-0.64, -1.95, 1.71], "H170": [1.25, -0.96, -2.33], "Si233": [2.77, 0.47, 0.67], "N247": [-0.62, 2.78, -0.56], "N273": [-2.33, -1.14, 1.5], "Si225": [2.04, 1.53, -1.79], "Si210": [2.25, -2.12, 0.34], "N260": [2.18, 1.75, 1.63], "Si230": [0.97, 1.36, 2.8], "N262": [0.73, 1.82, -2.86], "Si202": [-0.7, 2.54, -2.26], "N279": [3.16, -1.07, 1.38]}, "PBEsol's initial-state changes of the near atoms' lines, with no hole, eV": {"Si165 2p": -1.24, "N287 1s": -0.68, "N257 1s": -0.71, "N252 1s": -1.04, "Si212 2p": -0.61, "Si189 2p": -0.5, "Si233 2p": -0.56, "N247 1s": -0.66, "N273 1s": -0.45, "Si225 2p": -0.49, "Si210 2p": -0.51, "N260 1s": -0.51, "Si230 2p": -0.78, "N262 1s": -0.41, "Si202 2p": -0.43, "N279 1s": -0.4}}], "agreement_of_the_functionals_on_the_changes": {"margin": 0.1, "all methods": {"on_each_atom's_sign": {"agree": 3, "disagree": 0, "too_close_to_tell": 1}, "on_each_pair's_order": {"agree": 6, "disagree": 0}}, "r²SCAN against HSE06": {"on_each_atom's_sign": {"agree": 3, "disagree": 0, "too_close_to_tell": 1}, "on_each_pair's_order": {"agree": 6, "disagree": 0}, "mean_difference": -0.02, "mean_absolute_difference_as_percent_of_the_mean_size": 2.7, "mean_absolute_difference_in_changes_between_atoms_as_percent_of_their_mean_size": 3.0}, "PBEsol against HSE06": {"on_each_atom's_sign": {"agree": 3, "disagree": 0, "too_close_to_tell": 1}, "on_each_pair's_order": {"agree": 6, "disagree": 0}, "mean_difference": 0.04, "mean_absolute_difference_as_percent_of_the_mean_size": 12.0, "mean_absolute_difference_in_changes_between_atoms_as_percent_of_their_mean_size": 12.9}}, "median minutes for one hole on 32 CPUs, with each functional starting from the last one's orbitals": {"PBEsol": 6.0, "r²SCAN": 6.2, "HSE06": 48.3}, "run_times": ["single points of the ground state in VASP, in PBEsol, then r²SCAN, then HSE06, 4 runs (291 to 292 atoms): 4,806 to 8,945 s each on 32 vCPUs (AMD EPYC, Intel Xeon).", "single points with a core hole in VASP, in PBEsol, then r²SCAN, then HSE06, 14 runs (291 to 292 atoms): 1,924 to 9,541 s each on 32 vCPUs (AMD EPYC, Intel Xeon).", "single points with a core hole in VASP, in PBEsol, then r²SCAN, 2 runs (291 atoms): 3,927 to 4,034 s each on 32 vCPUs (Intel Xeon)."]}